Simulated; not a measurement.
{"formula": "Zr2Nb4Al3C3", "space_group": "C2/c", "property": "plasma frequency and Fermi velocity", "method": {"name": "r²SCAN", "program": "The DFT code and BoltzTraP2 26.3.1", "known_error": "In our tests on 28 metals, its plasma frequencies missed the measured ones by 13% in the median and were mostly too high, most of all in the magnets Fe and FeSn, at 1.7 and 2.6 times the measured."}, "notes": ["BoltzTraP2 interpolated the bands from 3589 irreducible k-points. The sums over the Fermi surface are at 300 K, without spin–orbit coupling. The plasma frequency is Drude's, unscreened. All electrons are taken to have one mean free path λ, which isn't calculated. Correlations that make electrons heavier are left out."], "structure": {"cell": {"a": 9.523, "b": 5.49, "c": 14.406, "beta": 102.99}, "sites": [["Zr", "8f", 0.0453, 0.0814, 0.895], ["Nb", "8f", 0.1111, 0.4102, 0.0825], ["Nb", "8f", 0.225, 0.4195, 0.4175], ["Al", "4e", 0, 0.4511, 0.25], ["Al", "8f", 0.2323, 0.147, 0.2511], ["C", "4c", 0.25, 0.25, 0], ["C", "8f", 0.0834, 0.2499, 0.5001]], "relaxed_in": "r²SCAN", "starting_structure": "a calculated one from the Open Quantum Materials Database"}, "values": {"plasma_frequency_eV": 2.56, "rms_fermi_velocity_1e5_m_per_s": 3.16, "resistivity_times_mean_free_path_1e-16_ohm_m2": 26.1, "lowest_plasma_frequency_eV": 1.87, "highest_plasma_frequency_eV": 2.99, "resistivity_times_mean_free_path_along_best_axis_1e-16_ohm_m2": 20.6, "resistivity_times_mean_free_path_along_worst_axis_1e-16_ohm_m2": 41.4}, "ground_state": {"method": "r²SCAN", "program": "dft", "energy_above_hull_meV_per_atom": 0, "magnetic_order": "none"}, "notes_on_the_results": {"notes": ["The plasma frequency is 2.99 eV along a, 2.70 along b and 1.87 normal to the ab plane, with a root mean square of 2.56. On their own k-mesh, these sums have 0.38 states per eV and atom at the Fermi level.", "The resistivity times λ is 20.6 × 10⁻¹⁶ Ω m² along a, 23.7 along b and 41.4 normal to the ab plane, with a harmonic mean of 26.1."]}, "run_times": {"this_property": ["r²SCAN single point with band energies, 13 runs (24 atoms, 144 k-points): from 22 s (bands at 164 k-points) to 75 s (bands at 898 k-points) on 16 vCPUs (AMD EPYC), summing to 12 min.", "BoltzTraP2, band interpolation and Boltzmann transport, 4 runs (24 atoms, 10 bands): from 2 s (61 irreducible k-points) to 8 s (1,214 irreducible k-points) on 4 vCPUs, summing to 17 s.", "BoltzTraP2, band interpolation and Boltzmann transport (24 atoms, 10 bands, 3,589 irreducible k-points): 48 s on 32 vCPUs (AMD EPYC).", "Together these used 3.6 vCPU-hours."]}}